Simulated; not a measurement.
{"formula": "Ba2MnO4", "space_group": "I4/mmm", "property": "band gap", "method": {"name": "HSE06, without phonons or spin–orbit coupling", "program": "dft", "known_error": "In our tests on 44 magnetic insulators of 3d metals, HSE06 missed the measured gap, mostly an edge of absorption, by 0.7 eV on average, and was usually too wide."}, "notes": ["Whether the gap is direct is judged in the zone of the magnetic cell, which is twice as large as the crystal's primitive cell and folds its bands.", "The remaining notes are on the crystal's structure and ground state.", "r²SCAN+U can choose the wrong magnetic order, or give one to a crystal that really has none."], "caution": "The crystal's structure or ground state is in some doubt; see the notes after the results.", "values": {"band_gap_eV": 1.73, "gap_type": "indirect", "least_direct_gap_eV": 1.88, "sizes_of_the_largest_moments_within_atomic_spheres_μB": {"Mn": 2.64}}, "structure": {"cell": {"a": 3.93, "c": 13.259}, "sites": [["Ba", "4e", 0, 0, 0.356], ["Mn", "2a", 0, 0, 0], ["O", "4c", 0, 0.5, 0], ["O", "4e", 0, 0, 0.1451]], "relaxed_in": "r²SCAN+U (U = 1.7 eV on Mn)", "starting_structure": "a calculated one from the Materials Project"}, "ground_state": {"method": "r²SCAN+U", "program": "dft", "energy_above_hull_meV_per_atom": 27, "band_gap_eV": 0.71, "magnetic_order": "antiferromagnetic"}, "notes_on_the_results": {"notes": ["The remaining notes are on the crystal's structure and ground state.", "Learned potentials relaxed some other structures of this formula and put them higher, and DFT didn't calculate them, so one may still be lower."]}, "run_times": {"this_property": ["HSE06 single point with band energies (14 atoms, 36 k-points, bands at 6 k-points, spin-polarised): 39 s on 16 vCPUs (AMD EPYC)."]}}